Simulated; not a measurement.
{"formula": "Lu3Be2Si4", "space_group": "C2/m", "property": "relaxed structure and formation energy", "method": {"name": "r²SCAN", "program": "dft", "known_error": "On alloys and other crystals with few anions or none in our tests, it missed measured formation enthalpies by 0.05 eV per atom and volumes by 1.5% on average. Its competing phases and elements may have used any of our builds. Put on one zero, their energies agreed within 0.13 meV per atom in nine of ten, but about one magnetic run in fifty ended in another state."}, "notes": ["A learned potential took the relaxation's first steps, and DFT finished it. No distortion of lower symmetry was looked for, except any that an order of spins or orbitals brings, so the crystal may be unstable against one.", "The hull is built from a list of measured and predicted phases of these elements, in the same method. Most of those were relaxed by a learned potential and then loosely by DFT, which in a few left the potential's cell as it was.", "The states at the Fermi level are averaged over about 0.1 eV.", "A label such as Lu1 counts that element's sites, in the structure's order.", "The formation energy is relative to hcp Lu (ferromagnetic in r²SCAN, unlike the real metal; the moments lower that metal by about 25 meV per Lu atom), hcp Be and diamond Si.", "Our list of phases has no other structure of this formula, so none was compared."], "structure": {"cell": {"a": 10.225, "b": 3.844, "c": 7.678, "beta": 100.17}, "sites": [["Lu", "2a", 0, 0, 0], ["Lu", "4i", 0.3347, 0, 0.3337], ["Be", "4i", 0.3913, 0, 0.7192], ["Si", "4i", 0.0609, 0, 0.3841], ["Si", "4i", 0.2846, 0, 0.9366]], "relaxed_in": "r²SCAN", "before_relaxation": {"source": "a guess, made by putting other elements into another crystal's structure, and relaxing or resizing it with learned potentials", "space_group": "C2/m", "cell": {"a": 10.189, "b": 3.834, "c": 7.654, "beta": 100.24}, "sites": [["Lu", "2a", 0, 0, 0], ["Lu", "4i", 0.336, 0, 0.3335], ["Be", "4i", 0.391, 0, 0.719], ["Si", "4i", 0.0629, 0, 0.3833], ["Si", "4i", 0.2851, 0, 0.935]]}}, "values": {"formation_energy_eV_per_atom": -0.674, "energy_above_hull_meV_per_atom": 0, "cohesive_energy_eV_per_atom": 5.04, "band_gap_eV": 0.0, "states_at_fermi_level_per_eV_per_atom": 0.23, "unenhanced_sommerfeld_coefficient_mJ_per_K2_per_mol_of_atoms": 0.55, "density_g_per_cm3": 7.33, "volume_Å3_per_atom": 16.5, "magnetic_order": "none", "dimensions_of_bonding": 3, "is_polar": false, "nearest_neighbours_Å": {"Be–Si": 2.15, "Lu–Si": 2.89}, "neighbours": {"Lu1": "8 Si (6 at 2.90 and 2 at 3.03 Å) and 4 Be at 2.95 Å", "Lu2": "8 Si at 2.89 to 3.00 Å and 4 Be (1 at 2.90, 1 at 2.91 and 2 at 2.98 Å)", "Be": "3 Si (1 at 2.15 and 2 at 2.17 Å) and 6 Lu at 2.90 to 2.98 Å", "Si1": "2 Be at 2.17 Å, 1 Si at 2.35 Å and 6 Lu at 2.89 to 2.98 Å", "Si2": "1 Be at 2.15 Å, 2 Si at 2.32 Å and 6 Lu at 2.90 to 3.03 Å"}, "shortest_distances_of_other_pairs_Å": {"Lu–Lu": 3.83, "Be–Be": 3.84}, "lowest_mixture_of_other_formulas": [{"formula": "LuBeSi", "space_group": "P6_3/mmc", "share_of_atoms": 0.667, "formation_energy_eV_per_atom": -0.664, "structure_is_from": "Alexandria"}, {"formula": "Lu10Si17", "space_group": "Imm2", "share_of_atoms": 0.3, "formation_energy_eV_per_atom": -0.629, "structure_is_by_analogy": true}, {"formula": "Si", "share_of_atoms": 0.033}], "energy_above_that_mixture_meV_per_atom": -43}, "notes_on_the_results": {"notes": ["The relaxed crystal is itself among the listed phases, one built by analogy with a form of Tm₃Be₂Si₄.", "No lower state came from starting with parallel spins."]}, "run_times": {"relaxation_and_ground_state": ["The learned potential PET-MAD, first guess at the structure, which DFT may not use (9 atoms): 12 s on 4 vCPUs (AMD EPYC).", "r²SCAN single point, 2 runs (9 atoms): 13 s (60 k-points, spin-polarised) and 18 s (225 k-points, light settings) on 4 vCPUs (Intel Xeon).", "r²SCAN single point, 3 runs (9 atoms): from 6 s (225 k-points, spin-polarised, light settings) to 15 s (675 k-points) on 16 vCPUs (Intel Xeon), summing to 34 s.", "r²SCAN relaxation, 2 runs (9 atoms): 7 s (675 k-points, 4 steps) and 13 s (240 k-points, 5 steps) on 16 vCPUs.", "r²SCAN single point with band energies (9 atoms, 300 k-points, bands at 451 k-points): 8 s on 16 vCPUs (AMD EPYC).", "Together these used 19 vCPU-minutes."]}}